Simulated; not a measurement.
{"formula": "MoO(SO4)", "space_group": "P-1", "property": "relaxed structure and formation energy", "method": {"name": "r²SCAN+U (U = 2.7 eV on Mo)", "program": "dft", "known_error": "On oxides and halides with a U in our tests, it missed measured formation enthalpies by 0.03 eV per atom and volumes by 1% on average. Its competing phases and elements may have used one too. Put on one zero, their energies agreed within 0.13 meV per atom in nine of ten, but about one magnetic run in fifty ended in another state."}, "notes": ["The hull is built from a list of measured and predicted phases of these elements, in the same method. Most of those were relaxed by a learned potential and then loosely by DFT, which in a few left the potential's cell as it was.", "The energies of the metals with a U, and of O₂, F₂ and Cl₂, each have a shift that is fitted to measured formation enthalpies.", "A label such as Mo1 counts that element's sites, in the structure's order.", "The formation energy is relative to Mo's fitted energy, orthorhombic S₈ and O₂'s fitted energy.", "Its gap is called direct or indirect in the zone of the magnetic cell, which is twice as large as the crystal's primitive cell and folds its bands.", "The gap in r²SCAN+U may be too narrow, but a U on Mo or W can also open a gap in a crystal that is really a metal.", "r²SCAN+U can choose the wrong magnetic order, or give one to a crystal that really has none."], "caution": "Some of these results are doubtful; see the notes after them.", "values": {"formation_energy_eV_per_atom": -1.72, "energy_above_hull_meV_per_atom": 0, "band_gap_eV": 1.58, "gap_is_direct": true, "least_direct_gap_eV": 1.58, "density_g_per_cm3": 3.93, "volume_Å3_per_atom": 12.56, "magnetic_order": "antiferromagnetic", "kind_of_order_is_decided_in_this_method": true, "net_moment_μB_per_formula_unit": 0.0, "dimensions_of_bonding": 3, "is_polar": false, "nearest_neighbours_Å": {"S–O": 1.46, "Mo–O": 1.81}, "neighbours": {"Mo1": "6 O (2 at 1.81 and 4 at 2.09 Å, the nearest two 180° apart) [MoO₆ octahedron, uneven bonds]", "Mo2": "6 O (2 at 2.02, 2 at 2.12 and 2 at 2.13 Å) [MoO₆ octahedron, angles 84 to 96°]", "S": "4 O at 1.46 to 1.49 Å", "O1": "2 Mo at 1.81 and 2.02 Å (153° apart)", "O2, O3, O4 and O5": "1 S at 1.46 to 1.49 Å and 1 Mo at 2.09 to 2.13 Å (S–O–Mo 138 to 142°)"}, "shortest_distances_of_other_pairs_Å": {"Mo–Mo": 3.72}, "lowest_mixture_of_other_formulas": [{"formula": "Mo2O4(SO4)", "space_group": "P2_1", "share_of_atoms": 0.786, "formation_energy_eV_per_atom": -1.779, "structure_is_by_analogy": true}, {"formula": "SO2", "space_group": "Aea2", "share_of_atoms": 0.214, "formation_energy_eV_per_atom": -1.137, "structure_is_from": "the Materials Project"}], "energy_above_that_mixture_meV_per_atom": -78}, "structure": {"cell": {"a": 5.181, "b": 5.268, "c": 7.367, "alpha": 110.07, "beta": 108.97, "gamma": 92.44}, "sites": [["Mo", "1a", 0, 0, 0], ["Mo", "1g", 0, 0.5, 0.5], ["S", "2i", 0.396, 0.1415, 0.7522], ["O", "2i", 0.0645, 0.2954, 0.236], ["O", "2i", 0.2946, 0.1865, 0.9258], ["O", "2i", 0.2767, 0.8687, 0.5865], ["O", "2i", 0.2987, 0.8258, 0.164], ["O", "2i", 0.3351, 0.3565, 0.6688]], "relaxed_in": "r²SCAN+U (U = 2.7 eV on Mo)", "before_relaxation": {"source": "a calculated one from the Alexandria database", "space_group": "P-1", "cell": {"a": 5.294, "b": 5.402, "c": 7.554, "alpha": 110.76, "beta": 109.56, "gamma": 90.82}, "sites": [["Mo", "1a", 0, 0, 0], ["Mo", "1g", 0, 0.5, 0.5], ["S", "2i", 0.3864, 0.1313, 0.7527], ["O", "2i", 0.0651, 0.2949, 0.2347], ["O", "2i", 0.2801, 0.1835, 0.921], ["O", "2i", 0.2806, 0.859, 0.5936], ["O", "2i", 0.3125, 0.8317, 0.1591], ["O", "2i", 0.322, 0.3361, 0.6645]]}}, "notes_on_the_results": {"notes": ["DFT reaches this structure both by itself and after a learned potential has taken the relaxation's first steps. No distortion of lower symmetry was looked for, except any that an order of spins or orbitals brings, so the crystal may be unstable against one.", "Through its 6 O, each Mo shares corners with 2 Mo (Mo–O–Mo 153°) and 4 S. Through its 4 O, S shares corners with 4 Mo.", "No other structure of this formula was found to lie lower.", "Occupations of the d shells' natural orbitals, out of 1 for each spin, with U = 2.7 eV on Mo: Mo1, majority 0.98, 0.53, 0.51, 0.38, 0.28 and minority 0.36, 0.28 × 2, 0.26, 0.11; Mo2, majority 0.98, 0.93, 0.92, 0.30, 0.24 and minority 0.27, 0.21, 0.11, 0.10, 0.08.", "The electrons with a U may settle in several states, and this is the lowest that a search found in this cell."]}, "run_times": {"relaxation_and_ground_state": ["The learned potential PET-MAD, first guess at the structure, which DFT may not use (14 atoms): 13 s on 4 vCPUs (Intel Xeon).", "r²SCAN+U single point, 3 runs (spin-polarised): from 6 s to 9 s (both of those: 14 atoms, 72 k-points) on 16 vCPUs (AMD EPYC), summing to 23 s.", "r²SCAN+U single point, 20 runs: from 5 s (14 atoms, 45 k-points, light settings) to 1.8 min (28 atoms, 24 k-points, spin-polarised, light settings) on 4 vCPUs, summing to 6.0 min.", "r²SCAN+U single point (14 atoms, 245 k-points, spin-polarised): 3 s on one H100 GPU.", "r²SCAN+U search for the lowest filling of the orbitals, 3 runs (spin-polarised, light settings): from 17 s (28 atoms, 8 k-points) to 36 s (14 atoms, 18 k-points) on 4 vCPUs (AMD EPYC), summing to 83 s.", "r²SCAN+U relaxation, 4 runs: from 3 s (14 atoms, 120 k-points, 2 steps) to 6 s (14 atoms, 72 k-points, spin-polarised, 10 steps) on one H100 GPU, summing to 17 s.", "r²SCAN+U relaxation, 2 runs (14 atoms, spin-polarised): 12 s (36 k-points, 8 steps) and 24 s (245 k-points, 2 steps) on 16 vCPUs (AMD EPYC).", "r²SCAN+U relaxation, 2 runs (14 atoms, 72 k-points): 36 s (10 steps) and 40 s (spin-polarised, 8 steps) on 4 vCPUs (Intel Xeon).", "r²SCAN+U single point with band energies (28 atoms, 120 k-points, bands at 125 k-points, spin-polarised): 4 s on one H100 GPU.", "r²SCAN+U single point with band energies (28 atoms, 120 k-points, bands at 24 k-points, spin-polarised): 29 s on 16 vCPUs (AMD EPYC).", "Together these used 59 vCPU-minutes and 25 s of an H100."]}}